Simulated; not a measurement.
{"formula": "Cu2InAlSe4", "space_group": "I-4", "property": "point defect", "of": {"defect": "Al on In's site"}, "method": {"name": "r²SCAN supercell at one k-point, searched from several starting structures in PBEsol, corrected for its size, and set against HSE06's band edges", "program": "VASP 6.6.1, with our DFT code for the band edges and the permittivity, and pydefect 0.10.1 for the correction"}, "notes": ["Charges from +2 to −2 were calculated, in a supercell of 48 atoms whose images lie 10.7 Å apart. There, at one mean-value k-point, away from Γ, VASP relaxed 15 defect structures with PBEsol, and then, with r²SCAN, the best at each charge that the defect held. A relaxation stops, often at its first step in the second functional, once it is predicted to gain under 4 meV more in the first or 8 meV in the second, and that gain is counted. One that runs out of steps may have up to 50 meV left. The size correction (after Kumagai and Oba) uses a static permittivity of 10.8 to 11.3 by axis.", "An electron that might trap itself beside it wasn't sought. Only the nearest neighbours are listed, so longer bonds may be left out.", "The remaining notes are on the crystal's structure and ground state.", "r²SCAN puts Cu's and Ag's filled d levels too high, so such a compound's gap is typically 0.6 to 1.1 eV too narrow, and can close."], "caution": "Some of these results are doubtful; see the notes after them.", "values": {"host_band_gap_eV": 1.47, "stable_charges": [0], "transition_levels": [], "formation_energy_with_fermi_level_at_valence_band_top_eV": {"0": 0.04}, "formation_energy_with_fermi_level_in_mid_gap_eV": 0.04, "growth_for_these_energies": {"favours_the_defect": "most", "chemical_potentials_from_elements_at_0_K_eV": {"Al": -1.27, "In": -0.49}, "in_equilibrium_with": ["solid CuAlSe₂ from the Materials Project", "solid CuInSe₂ from the Materials Project"]}}, "structure": {"cell": {"a": 5.697, "c": 11.364}, "sites": [["Cu", "2a", 0, 0, 0], ["Cu", "2c", 0, 0.5, 0.25], ["In", "2b", 0, 0, 0.5], ["Al", "2d", 0, 0.5, 0.75], ["Se", "8g", 0.2337, 0.2368, 0.8681]], "relaxed_in": "r²SCAN", "starting_structure": "a calculated one from the Materials Project"}, "ground_state": {"method": "r²SCAN", "program": "our DFT code", "energy_above_hull_meV_per_atom": 4, "magnetic_order": "none"}, "notes_on_the_results": {"notes": ["Aligned by the mean electrostatic potential, HSE06's valence-band top lies 0.64 eV below r²SCAN's, and its conduction-band bottom 0.13 eV above r²SCAN's, whose gap is 0.70 eV with the supercell's settings. Unless it is said below, a deep level stays put while those edges move, so its depth changes by that edge's shift.", "The defect is neutral at every Fermi level, with no level in the gap.", "At a charge of 0, it has 4 Se at 2.42 Å, where In had 4 Se at 2.61 Å.", "These energies put the crystal 4 meV per atom above its competing phases of other formulas, which is within the functional's error, so it is taken as level with them, which narrows the chemical potentials' range or fixes them.", "With the Fermi level at the valence-band top, the formation energy is 4.76 eV at a charge of −2. By these runs that charge is never stable, and in a larger cell the defect may not keep it."], "on_the_method": {"known_error": "This sort of defect wasn't checked systematically, but donors' levels deeper than 0.1 eV were 0.4 eV from measured ones on average, and anion vacancies' 0.6 eV; formation energies were 0.5 eV off for Schottky and Frenkel pairs, nearly all in halides, and a like calculation of neutral oxygen vacancies was 0.8 eV off."}}, "run_times": {"this_property": ["Our DFT code, r²SCAN single point (8 atoms, 4×4×4 k-mesh): 9 s on 4 vCPUs (Intel Xeon Platinum 8488C).", "Our DFT code, HSE06 single point (8 atoms, 75 k-points): 30 s on 16 vCPUs (Intel Xeon).", "Our DFT code, r²SCAN single point with band energies (8 atoms, 5×5×5 k-mesh, bands at 4 k-points): 11 s on 4 vCPUs (Intel Xeon 6975P-C).", "Our DFT code, r²SCAN DFPT Γ-point phonons, permittivity and Born charges with their ground state (8 atoms, 200 k-points, further k-points of its own for the field's response): 2.2 min on 16 vCPUs (AMD EPYC).", "pydefect, finite-size charge corrections, 13 runs: 1 to 3 s each on 4 vCPUs (AMD EPYC), summing to 27 s.", "Its runs, timed or not, include those on the perfect crystal, and any on an element, but not those behind its hull of competing phases."]}}